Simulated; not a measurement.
{"formula": "Ca8Mn3N8", "space_group": "C2/m", "property": "Bader charges", "method": {"name": "r²SCAN, with Bader's analysis of the density", "program": "our DFT code", "known_error": "In our tests on over 100 crystals, our DFT code's and VASP's mean charges of an element differed by 0.01 e in the median, and by about 0.3 e at most, in perchlorates, where our DFT code's match a calculation with all the electrons."}, "notes": ["Sites are numbered by element in the order of the structure's list, and are given only where an element's atoms differ by 0.05 e or more.", "A Bader charge is not an oxidation state: in a salt it's usually smaller, and in an alloy it also counts how the atoms share the space.", "Our own script averages the atoms' charges, and gives any maximum of the density on a bond between two like atoms of a non-metal or metalloid to those atoms.", "Electrons between the atoms, as in an electride, count as an atom's unless the density has a maximum there.", "The remaining notes are on the crystal's structure and ground state.", "r²SCAN can give a metal moments that are too large, or that the real one lacks, and can choose the wrong order."], "caution": "The crystal's structure or ground state is in some doubt; see the notes after the results.", "structure": {"cell": {"a": 17.885, "b": 4.962, "c": 7.204, "beta": 107.05}, "sites": [["Ca", "4i", 0.0927, 0, 0.4728], ["Ca", "4i", 0.1682, 0, 0.9614], ["Ca", "4i", 0.3033, 0, 0.6938], ["Ca", "4i", 0.47, 0, 0.2535], ["Mn", "2a", 0, 0, 0], ["Mn", "4i", 0.3104, 0, 0.2922], ["N", "4i", 0.0302, 0, 0.7696], ["N", "4i", 0.2182, 0, 0.3225], ["N", "4i", 0.3226, 0, 0.0659], ["N", "4i", 0.3944, 0, 0.4973]], "relaxed_in": "r²SCAN", "starting_structure": "a calculated one from the Materials Project"}, "values": {"mean_charges_e": {"Ca": 1.45, "Mn": 0.67, "N": -1.7}, "charges_of_unlike_sites_e": {"Mn1": 0.31, "Mn2": 0.85, "N1": -1.88, "N2": -1.62, "N3": -1.59, "N4": -1.7}, "mean_basin_volumes_Å3": {"Ca": 13.2, "Mn": 19.0, "N": 17.9}}, "ground_state": {"method": "r²SCAN", "program": "our DFT code", "energy_above_hull_meV_per_atom": 39, "magnetic_order": "ferrimagnetic"}, "notes_on_the_results": {"notes": ["The remaining notes are on the crystal's structure and ground state.", "Without a U, r²SCAN may turn an insulating nitride with moments into a metal: in our tests HSE06 opened a gap of over 0.3 eV in 12 of 40 such metals."]}, "run_times": {"this_property": ["Our DFT code, r²SCAN single point with Bader charges (19 atoms, 336 k-points, spin-polarised): 81 s on 16 vCPUs (AMD EPYC)."]}}